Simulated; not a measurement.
{"material": "amorphous Sn₇₉Al₇In₇Zn₇ oxide", "family": "amorphous oxide semiconductors", "design": {"base": "Sn", "second": "Zn", "second_percent": 7, "third": "Al", "third_percent": 7, "fourth": "In", "fourth_percent": 7}, "nominal_atomic_percent": {"Al": 2.45, "In": 2.45, "O": 65.03, "Sn": 27.62, "Zn": 2.45}, "method": "One cell of this glass, which learned potentials quenched from the melt and DFT then relaxed. One cell's values scatter about the glass's. Springs kept the hot anions from pairing. So fast a quench leaves more disorder than a real glass has, and the composition may really crystallise or unmix. VASP then calculated the cells in r²SCAN+rVV10 at one k-point, without spin. A cell counts as relaxed if no force is over 0.15 eV/Å. A learned potential proposes how the ions follow a strain or a field, and directions in which it slides are pinned. That can leave one cell's modulus a fifth too high. The moduli are Voigt's averages, an upper bound. Neighbours are counted within 1.32 times the cation's usual distance to its three nearest anions, and their means are over the cations. The mean bond length averages each kind of bond's median. The formation energy is from the elements' crystals and molecules, whose runs had their own cutoff and k-meshes, with no correction. The electrons' responses are plain r²SCAN's. ε∞ is from our DFT code, by perturbation theory on a 3×3×3 mesh, with the cells as VASP had relaxed them. The ions' part of κ is VASP's, with Born charges from a finite field at one k-point. The spectrum is VASP's, of independent electrons on a 3×3×3 mesh, with the empty bands raised by HSE06's shift. Tauc's line is fitted where α is 30,000 to 200,000 per cm, and no gap is given where it ends well below the cells' lowest transitions. The index is at 633 nm, from our DFT code's ε∞, with that spectrum's dispersion.", "check_against_measurements": {"summary": "Against measurements on dense films and bulk glasses of oxides and oxynitrides, this method's mean error, and its root-mean-square error in a change, were: density 1% low and 5% (45 cases); Young's modulus 18% low and 21% (29 cases); index 1% high and 3% (34 cases); dielectric constant κ 3% low and 37% (76 cases); Tauc gap 13% low and 23% (31 cases, and 1 with no value). Over amorphous materials of all sorts, they were 1% high and 2% for 50 bond lengths, and 1% high and 13% for 53 coordination numbers. No formation energy or thermal conductivity was compared. Those cases had ε∞ from VASP's finite field at one k-point, so the index and κ with our DFT code's ε∞ haven't been compared with measurements.", "properties": {"density": {"bar": "met", "least_change_taken_as_resolved": "12%"}, "Young's modulus": {"bar": "missed, with an error in a change of 21% (23% among films), against a bar of 11% and 64% for predicting no change", "least_change_taken_as_resolved": "26%"}, "refractive index": {"bar": "missed, with an error in a change of 4.1% among films, against a bar of 3.5% and 19% for predicting no change", "least_change_taken_as_resolved": "7%"}, "dielectric constant κ": {"bar": "missed, with an error in a change of 37% (45% among films), against a bar of 15% and 90% for predicting no change", "least_change_taken_as_resolved": "57%"}, "mean bond length": {"bar": "missed, with an error in a change of 2.7% among films, against a bar of 2% and 22% for predicting no change", "least_change_taken_as_resolved": "4%"}, "mean coordination number": {"bar": "missed, with an error in a change of 13% (15% among films), against a bar of 10% and 69% for predicting no change", "least_change_taken_as_resolved": "17%"}}}, "atoms_in_the_cell": {"Al": 2, "In": 2, "O": 65, "Sn": 28, "Zn": 3}, "density_g_per_cm3": 6.306, "youngs_modulus_gpa": 125.982, "mean_coordination": 5.571, "mean_bond_length_angstrom": 2.052, "formation_energy_ev_per_atom": -1.802, "static_dielectric_constant": 13.749, "refractive_index": 2.1, "bulk_modulus_gpa": 125.354, "shear_modulus_gpa": 47.273, "electronic_dielectric_constant": 4.197, "hse06_gap_between_levels_at_gamma_ev": 2.32, "failures": [], "structure_from_the_learned_potential": {"cubic_cell_side_angstrom": 10.849, "positions_angstrom": {"Al": [[9.86, 0.507, 9.955], [6.642, 2.275, 7.436]], "In": [[2.145, 1.695, 10.804], [0.96, 10.407, 2.835]], "O": [[7.501, 3.378, 8.493], [8.402, 8.595, 1.984], [4.093, 6.591, 1.443], [10.242, 2.492, 8.013], [0.696, 3.136, 3.201], [6.377, 3.065, 3.214], [9.884, 7.519, 6.583], [7.053, 0.193, 3.688], [3.63, 2.976, 3.046], [0.79, 1.157, 1.426], [0.557, 8.518, 1.62], [2.406, 3.729, 0.684], [1.724, 4.661, 7.935], [9.333, 1.998, 10.693], [2.517, 2.278, 8.769], [6.504, 0.666, 0.839], [4.516, 0.092, 2.503], [10.714, 8.374, 9.49], [6.928, 5.413, 4.529], [4.935, 5.193, 6.814], [8.967, 6.691, 10.687], [6.816, 6.158, 1.796], [1.812, 6.719, 10.536], [9.393, 1.835, 5.354], [5.2, 8.594, 4.049], [7.634, 8.241, 9.213], [1.465, 7.408, 7.637], [5.163, 3.713, 0.954], [9.574, 4.466, 2.271], [2.575, 10.159, 8.256], [4.066, 7.85, 8.439], [4.073, 1.213, 0.245], [9.967, 5.198, 8.365], [2.987, 9.11, 0.077], [9.744, 10.516, 3.074], [9.231, 10.272, 0.306], [0.081, 3.93, 10.622], [2.909, 9.052, 5.807], [9.055, 10.697, 8.583], [5.314, 10.315, 9.075], [2.646, 9.098, 2.859], [0.274, 10.506, 6.754], [9.805, 6.697, 3.904], [8.605, 9.738, 5.576], [5.917, 8.697, 0.842], [2.233, 0.628, 4.183], [3.819, 3.083, 5.738], [7.572, 7.794, 4.467], [7.682, 4.149, 0.017], [4.888, 10.787, 5.747], [6.099, 6.006, 9.608], [1.422, 4.569, 5.183], [6.036, 8.599, 6.898], [7.664, 6.281, 7.323], [1.742, 5.839, 2.521], [0.727, 0.524, 9.691], [8.643, 1.933, 2.376], [7.192, 0.669, 7.129], [5.181, 2.685, 8.361], [9.662, 4.587, 5.419], [6.695, 2.87, 5.774], [4.497, 5.469, 3.745], [1.322, 2.271, 6.313], [3.85, 4.685, 9.421], [0.424, 8.881, 4.388]], "Sn": [[3.79, 10.057, 4.187], [0.146, 5.088, 3.642], [5.949, 6.945, 3.384], [7.792, 1.968, 4.248], [8.069, 10.785, 1.897], [4.828, 10.201, 0.204], [3.547, 4.751, 2.022], [9.201, 3.655, 9.508], [5.875, 3.98, 9.891], [9.296, 7.146, 8.5], [5.729, 6.815, 7.781], [9.858, 8.374, 0.485], [2.155, 8.297, 9.239], [2.387, 7.629, 1.556], [10.348, 2.724, 1.558], [5.397, 4.178, 4.99], [2.179, 2.618, 4.501], [5.143, 1.89, 1.941], [1.805, 4.821, 9.963], [6.982, 7.23, 0.1], [9.196, 0.401, 6.686], [4.313, 9.627, 7.332], [0.15, 3.977, 6.799], [8.524, 6.252, 5.503], [1.36, 0.941, 7.844], [0.945, 8.624, 6.229], [9.319, 8.731, 3.922], [3.561, 3.729, 7.663]], "Zn": [[7.636, 4.373, 1.947], [7.157, 10.025, 8.541], [6.631, 9.637, 5.211]]}}, "structure_relaxed_by_dft": {"cubic_cell_side_angstrom": 10.845, "positions_angstrom": {"Al": [[9.858, 0.516, 9.947], [6.642, 2.276, 7.431]], "In": [[2.146, 1.688, 10.803], [0.959, 10.399, 2.83]], "O": [[7.506, 3.386, 8.474], [8.388, 8.584, 1.963], [4.088, 6.585, 1.419], [10.242, 2.478, 8.011], [0.697, 3.133, 3.195], [6.373, 3.071, 3.209], [9.882, 7.515, 6.584], [7.042, 0.2, 3.685], [3.631, 2.97, 3.046], [0.783, 1.152, 1.425], [0.545, 8.497, 1.621], [2.407, 3.723, 0.678], [1.716, 4.636, 7.93], [9.326, 2.003, 10.687], [2.539, 2.263, 8.757], [6.505, 0.675, 0.834], [4.515, 0.083, 2.498], [10.724, 8.381, 9.477], [6.92, 5.416, 4.545], [4.925, 5.194, 6.801], [8.984, 6.669, 10.686], [6.816, 6.147, 1.8], [1.8, 6.716, 10.526], [9.391, 1.849, 5.362], [5.191, 8.579, 4.069], [7.675, 8.263, 9.252], [1.464, 7.387, 7.628], [5.16, 3.709, 0.95], [9.563, 4.465, 2.274], [2.574, 10.161, 8.259], [4.051, 7.844, 8.436], [4.075, 1.215, 0.243], [9.961, 5.194, 8.349], [2.982, 9.104, 0.079], [9.733, 10.507, 3.068], [9.244, 10.283, 0.311], [0.076, 3.946, 10.618], [2.91, 9.054, 5.813], [9.065, 10.68, 8.579], [5.309, 10.307, 9.079], [2.645, 9.085, 2.858], [0.28, 10.494, 6.755], [9.81, 6.697, 3.912], [8.61, 9.739, 5.57], [5.919, 8.694, 0.852], [2.238, 0.623, 4.176], [3.809, 3.083, 5.73], [7.572, 7.792, 4.46], [7.673, 4.153, 0.011], [4.887, 10.795, 5.75], [6.094, 6.022, 9.612], [1.409, 4.572, 5.182], [6.038, 8.595, 6.914], [7.649, 6.296, 7.333], [1.739, 5.83, 2.516], [0.729, 0.528, 9.686], [8.646, 1.935, 2.378], [7.193, 0.669, 7.133], [5.185, 2.69, 8.358], [9.637, 4.576, 5.417], [6.681, 2.861, 5.767], [4.496, 5.469, 3.735], [1.314, 2.258, 6.3], [3.854, 4.7, 9.409], [0.422, 8.881, 4.386]], "Sn": [[3.791, 10.047, 4.186], [0.141, 5.088, 3.636], [5.955, 6.945, 3.381], [7.792, 1.97, 4.246], [8.061, 10.78, 1.893], [4.818, 10.191, 0.211], [3.545, 4.749, 2.017], [9.194, 3.658, 9.502], [5.869, 3.992, 9.888], [9.297, 7.141, 8.5], [5.703, 6.807, 7.777], [9.852, 8.381, 0.467], [2.144, 8.297, 9.232], [2.382, 7.621, 1.552], [10.345, 2.73, 1.552], [5.388, 4.173, 4.979], [2.176, 2.609, 4.493], [5.14, 1.885, 1.939], [1.808, 4.82, 9.957], [7.0, 7.228, 0.116], [9.198, 0.402, 6.686], [4.314, 9.631, 7.335], [0.139, 3.967, 6.789], [8.517, 6.254, 5.511], [1.359, 0.944, 7.84], [0.95, 8.618, 6.225], [9.315, 8.723, 3.913], [3.559, 3.722, 7.657]], "Zn": [[7.621, 4.353, 1.951], [7.161, 10.027, 8.549], [6.63, 9.64, 5.223]]}}, "run_times": ["r²SCAN response to a field in our DFT code, 4 runs (100 atoms): 26 to 30 s each on one H100."]}